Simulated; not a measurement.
{"formula": "V(SO4)2", "space_group": "P1", "property": "surface energy and band edges", "of": {"face": "(0 1 -1)", "terminations": ["O, with O at 0.40 Å beneath it as cut", "O, with S at 0.23 Å beneath it as cut"]}, "method": {"name": "r²SCAN+U (U = 1 eV on V) on a slab", "program": "dft"}, "notes": ["The cut isn't flat, but goes round some atoms.", "The cut breaks 3.1 S–O (1.48 to 1.51 Å) and 3.1 V–O (1.83 to 1.99 Å) bonds per nm², for the two new faces together.", "The slab's two sides differ, so its energy and stress are their means, and any pair of numbers is in the order of the terminations.", "In the slab, the orbitals that have a U started from the crystal's own filling. The free atoms were slightly shaken. The outer ions' other fillings weren't searched, and one may lie lower.", "The slab is bare and stoichiometric. A learned potential (PET-OMat) chose its cut and starting positions, from which r²SCAN+U relaxed it, with its middle held.", "The remaining notes are on the crystal's structure and ground state.", "r²SCAN+U can choose the wrong magnetic order, or give one to a crystal that really has none.", "A U can give moments to a compound with one d electron that really has none, as it does the metal SrVO₃, and VO₂, whose ions really pair.", "With a U, an order of the d orbitals can distort a crystal far more than it really does."], "caution": "Some of these results are doubtful; see the notes after them.", "structure": {"cell": {"a": 8.161, "b": 8.216, "c": 8.699, "alpha": 117.21, "beta": 90.6, "gamma": 119.67}, "sites": [["V", "1a", 0, 0, 0], ["V", "1a", 0.1926, 0.4248, 0.6232], ["V", "1a", 0.4939, 0.9918, 0.4883], ["S", "1a", 0.1074, 0.4914, 0.3037], ["S", "1a", 0.3066, 0.2103, 0.8011], ["S", "1a", 0.3687, 0.1959, 0.3062], ["S", "1a", 0.5879, 0.9146, 0.8116], ["S", "1a", 0.8207, 0.9457, 0.3181], ["S", "1a", 0.8854, 0.5031, 0.818], ["O", "1a", 0.0828, 0.5624, 0.7806], ["O", "1a", 0.1383, 0.3233, 0.1671], ["O", "1a", 0.1564, 0.055, 0.8521], ["O", "1a", 0.1916, 0.0081, 0.1381], ["O", "1a", 0.1973, 0.2925, 0.7522], ["O", "1a", 0.2001, 0.5433, 0.4879], ["O", "1a", 0.2446, 0.7014, 0.3137], ["O", "1a", 0.2897, 0.2608, 0.4588], ["O", "1a", 0.322, 0.0609, 0.6314], ["O", "1a", 0.4491, 0.0789, 0.3386], ["O", "1a", 0.474, 0.6772, 0.7536], ["O", "1a", 0.4859, 0.3873, 0.9435], ["O", "1a", 0.5126, 0.37, 0.2885], ["O", "1a", 0.5255, 0.0385, 0.9382], ["O", "1a", 0.5589, 0.9151, 0.6351], ["O", "1a", 0.6109, 0.8628, 0.3151], ["O", "1a", 0.722, 0.3041, 0.6504], ["O", "1a", 0.8004, 0.0025, 0.8658], ["O", "1a", 0.8334, 0.9501, 0.1457], ["O", "1a", 0.8674, 0.6859, 0.8388], ["O", "1a", 0.8847, 0.484, 0.9718], ["O", "1a", 0.8868, 0.8229, 0.3344], ["O", "1a", 0.9074, 0.4221, 0.2791], ["O", "1a", 0.9323, 0.184, 0.469]], "relaxed_in": "r²SCAN+U (U = 1 eV on V)", "starting_structure": "a calculated one from the Materials Project", "slab": {"atoms": 66, "thickness_A": 13.5, "surface_cell": {"a": 8.16, "b": 8.75, "gamma": 117.2}}}, "values": {"mean_surface_energy_J_per_m2": null, "ionisation_energy_eV": null, "electron_affinity_eV": null}, "ground_state": {"method": "r²SCAN+U", "program": "dft", "energy_above_hull_meV_per_atom": 18, "magnetic_order": "ferromagnetic", "kind_of_order_is_decided_in_this_method": false}, "notes_on_the_results": {"notes": ["The slab, or the cell that it's set against, may not have kept the crystal's state of spins and orbitals, since the slab has under a quarter of that cell's gap. So its figures are unreliable, and none is given as a value.", "The remaining notes are on the crystal's structure and ground state.", "The crystal's relaxation began in space group R3 with 33 atoms in the primitive cell, and didn't keep that symmetry.", "The crystal lies 18 meV per atom above another structure of this formula, one from the Materials Project in space group Pbca.", "The magnetic order is undecided, since the lowest states are too close to rank with confidence.", "The gap depends on the order: in r²SCAN+U and on the same k-points, another state, with opposed spins and no net moment, has a gap that is 0.11 eV wider."], "on_the_method": {"known_error": "None applies, since it gives no value."}}, "run_times": {"this_property": ["The learned potential PET-OMat, first guess at the structure, which DFT may not use (33 atoms): 24 s on 4 vCPUs (AMD EPYC).", "The learned potential PET-OMat, screening and relaxations of candidate slabs, 6 runs: from 2.9 min (at most 96 atoms, 1 face) to 22 min (at most 200 atoms, 6 faces) on 16 vCPUs, summing to 42 min.", "r²SCAN+U single point, 28 runs (spin-polarised): from 48 s (33 atoms, 80 k-points) to 24 min (99 atoms, 49 k-points, cell with vacuum) on 16 vCPUs (AMD EPYC), summing to 3.6 h.", "r²SCAN+U relaxation in a fixed cell, 10 runs (spin-polarised): from 1.7 min (33 atoms, 80 k-points, 7 steps) to 16 min (66 atoms, 25 k-points, cell with vacuum, 5 steps) on 16 vCPUs (AMD EPYC), summing to 51 min.", "r²SCAN+U single point with band energies, 2 runs (33 atoms, bands at 1 k-point, spin-polarised): 22 s (3×3×3 k-mesh) and 31 s (48 k-points) on 16 vCPUs (AMD EPYC).", "HSE06 single point with band energies (33 atoms, 3×3×3 k-mesh, bands at 5 k-points, spin-polarised): 73 s on 32 vCPUs (AMD EPYC).", "Together these used 83 vCPU-hours.", "These runs were for 8 cuts of its faces together."]}}